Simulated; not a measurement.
{"formula": "TlSeO3", "space_group": "P2_1/c", "property": "electric field gradients and quadrupole couplings", "method": {"name": "r²SCAN", "program": "dft", "known_error": "In our tests on 74 crystals, 83 quadrupole couplings of various elements lay typically 10% from the measured ones, and within 25% four times in five, though small ones can be far off."}, "notes": ["The gradients are for atoms at rest. Vzz is the tensor's principal value of largest size. A coupling is the size of eQVzz/h, for the isotope's tabulated quadrupole moment Q (Stone, IAEA, INDC(NDS)-0833, 2021). A site's number counts its element's sites in the structure's order.", "Spin–orbit coupling is left out, which can move the gradients at and beside Tl. In our tests it moved some heavy elements' by next to nothing, and Bi's in Bi₂Se₃ by over half.", "We haven't compared a gradient at Tl1 and Tl2 with measurement, so the known error doesn't cover it.", "The remaining notes are on the crystal's structure and ground state.", "The gap in r²SCAN is typically 20 to 30% too narrow, by our tests."], "caution": "Some of these results are doubtful; see the notes after them.", "structure": {"cell": {"a": 5.595, "b": 6.756, "c": 10.351, "beta": 122.63}, "sites": [["Tl", "2a", 0, 0, 0], ["Tl", "2d", 0.5, 0, 0.5], ["Se", "4e", 0.2339, 0.0411, 0.7415], ["O", "4e", 0.0804, 0.6427, 0.905], ["O", "4e", 0.3129, 0.1939, 0.8896], ["O", "4e", 0.4662, 0.1258, 0.695]], "relaxed_in": "r²SCAN", "starting_structure": "a guess, made by putting other elements into another crystal's structure, and relaxing or resizing it with learned potentials"}, "values": {"sites": {"Tl1": {"Vzz_1e21_V_per_m2": 10.2, "asymmetry": 0.84}, "Tl2": {"Vzz_1e21_V_per_m2": 13.4, "asymmetry": 0.99}, "Se": {"Vzz_1e21_V_per_m2": -34.9, "asymmetry": 0.05}, "O1": {"Vzz_1e21_V_per_m2": 12.8, "asymmetry": 0.68, "Vzz_axis": "at 12° to its shortest bond (to Se)", "isotope": "17O", "quadrupole_coupling_size_MHz": 7.91, "highest_NQR_line_MHz": 2.21}, "O2": {"Vzz_1e21_V_per_m2": 14.9, "asymmetry": 0.24, "Vzz_axis": "towards a neighbouring Se", "isotope": "17O", "quadrupole_coupling_size_MHz": 9.21, "highest_NQR_line_MHz": 2.73}, "O3": {"Vzz_1e21_V_per_m2": 13.6, "asymmetry": 0.39, "Vzz_axis": "towards a neighbouring Se", "isotope": "17O", "quadrupole_coupling_size_MHz": 8.44, "highest_NQR_line_MHz": 2.46}}}, "ground_state": {"method": "r²SCAN", "program": "dft", "energy_above_hull_meV_per_atom": 0, "magnetic_order": "none"}, "notes_on_the_results": {"notes": ["By Löwdin's projections, O1's p orbital along the axis of Vzz holds 1.40 electrons, and the two across it 1.76 each on average; O2's p orbital along the axis of Vzz holds 1.37 electrons, and the two across it 1.78 each on average; O3's p orbital along the axis of Vzz holds 1.38 electrons, and the two across it 1.76 each on average. These counts move charge from anions to cations, so they compare only between sites with like neighbours, and to about 0.03 electron. In our tests such counts followed large changes of a gradient, but not always those of about 10%.", "Where the asymmetry is near 1, Vzz's sign and axis say little.", "The remaining notes are on the crystal's structure and ground state.", "Learned potentials relaxed some other structures of this formula and put them higher, and DFT didn't calculate them, so one may still be lower."]}, "run_times": {"this_property": ["r²SCAN single point with electric field gradients (20 atoms, 120 k-points): 13 s on 16 vCPUs (Intel Xeon).", "r²SCAN single point (20 atoms, 120 k-points): 9 s on 16 vCPUs (AMD EPYC).", "Together these used 5.9 vCPU-minutes."]}}